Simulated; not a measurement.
{"formula": "Cs2Cu3TiF12", "space_group": "P2_1/c", "property": "Bader charges", "method": {"name": "r²SCAN+U (U = 3 eV on Cu and 1.4 eV on Ti), with Bader's analysis of the density", "program": "our DFT code", "known_error": "In our tests on over 100 crystals, our DFT code's and VASP's mean charges of an element differed by 0.01 e in the median, and by about 0.3 e at most, in perchlorates, where our DFT code's match a calculation with all the electrons."}, "notes": ["A Bader charge is not an oxidation state: in a salt it's usually smaller, and in an alloy it also counts how the atoms share the space.", "Our own script averages the atoms' charges, and gives any maximum of the density on a bond between two like atoms of a non-metal or metalloid to those atoms.", "The remaining notes are on the crystal's structure and ground state.", "In our tests on five chlorides and bromides, the gap in r²SCAN with a U was up to 1.5 eV too narrow. We have tested no fluoride, whose gap may be several eV too narrow.", "r²SCAN+U can choose the wrong magnetic order, or give one to a crystal that really has none."], "structure": {"cell": {"a": 7.783, "b": 7.041, "c": 12.23, "beta": 122.15}, "sites": [["Cs", "4e", 0.3405, 0.004, 0.6151], ["Cu", "2a", 0, 0, 0], ["Cu", "4e", 0.0125, 0.2249, 0.2584], ["Ti", "2b", 0.5, 0, 0], ["F", "4e", 0.0308, 0.7149, 0.6052], ["F", "4e", 0.0631, 0.5304, 0.8193], ["F", "4e", 0.0994, 0.1703, 0.1423], ["F", "4e", 0.3334, 0.5455, 0.5651], ["F", "4e", 0.3323, 0.6508, 0.3551], ["F", "4e", 0.3522, 0.2183, 0.9126]], "relaxed_in": "r²SCAN+U (U = 3 eV on Cu and 1.4 eV on Ti)", "starting_structure": "a calculated one from the Materials Project"}, "values": {"mean_charges_e": {"Cs": 0.95, "Cu": 1.45, "Ti": 2.58, "F": -0.74}, "mean_basin_volumes_Å3": {"Cs": 37.1, "Cu": 9.2, "Ti": 6.4, "F": 14.6}}, "ground_state": {"method": "r²SCAN+U", "program": "our DFT code", "energy_above_hull_meV_per_atom": 0, "magnetic_order": "antiferromagnetic"}, "run_times": {"this_property": ["Our DFT code, r²SCAN+U single point with Bader charges (36 atoms, 72 k-points, spin-polarised): 2.3 min on 16 vCPUs (AMD EPYC)."]}}